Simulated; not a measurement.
{"formula": "Bi6MnSe10", "space_group": "R-3m", "property": "effective masses", "method": {"name": "r²SCAN+rVV10 without spin–orbit coupling or phonons, as the bare bands' conductivity masses, averaged over each edge's carriers at 300 K", "program": "The DFT code and BoltzTraP2 26.3.1", "known_error": "We have no test on magnets, whose masses depend strongly on the functional."}, "notes": ["A carrier's mass is the harmonic mean over directions.", "The distance to the next band is the least at one k-point, among the states within 0.1 eV of the edge.", "A density-of-states mass is that of one band with both spins which would hold as many carriers.", "Spin–orbit coupling on its heavy atoms can change the masses markedly.", "The moments are held in their order, which a real crystal may have lost at 300 K. Another order, even of nearly the same energy, can halve or double a heavy mass.", "The remaining notes are on the crystal's structure and ground state.", "The ground state leaves out spin–orbit coupling, which may narrow or close its gap.", "Without spin–orbit coupling, the gap in r²SCAN+rVV10 of a compound of Pb, Bi or Po can be far wider than the real one, as it is in PbTe and Bi₂Te₃.", "r²SCAN+rVV10 can choose the wrong magnetic order, or give one to a crystal that really has none."], "caution": "The crystal's structure or ground state is in some doubt; see the notes after the results.", "structure": {"cell": {"a": 4.109, "c": 97.428}, "sites": [["Bi", "6c", 0, 0, 0.2372], ["Bi", "6c", 0, 0, 0.2983], ["Bi", "6c", 0, 0, 0.4694], ["Mn", "3a", 0, 0, 0], ["Se", "6c", 0, 0, 0.051], ["Se", "6c", 0, 0, 0.1161], ["Se", "6c", 0, 0, 0.1811], ["Se", "6c", 0, 0, 0.3478], ["Se", "6c", 0, 0, 0.4133]], "relaxed_in": "r²SCAN+rVV10", "starting_structure": "a guess, made by putting other elements into another crystal's structure, and relaxing or resizing it with learned potentials"}, "values": {"electron_mass_mₑ": 0.22, "electron_masses_by_direction_mₑ": {"in the ab plane": 0.15, "along c": 3.3}, "electron_density_of_states_mass_mₑ": 0.22, "effective_density_of_conduction_states_at_300_K_per_cm3": 2.6e+18, "conduction_bottom_at": "Γ", "distance_to_the_next_conduction_band_of_its_spin_eV": 0.08, "distance_to_the_conduction_bottom_of_the_other_spin_eV": 0.01, "hole_mass_mₑ": 0.85, "hole_masses_by_direction_mₑ": {"in the ab plane": 0.67, "along c": 1.8}, "hole_density_of_states_mass_mₑ": 0.74, "effective_density_of_valence_states_at_300_K_per_cm3": 1.6e+19, "valence_top_at": "Γ", "distance_to_the_next_valence_band_of_its_spin_eV": 0.0, "distance_to_the_valence_top_of_the_other_spin_eV": 0.02}, "ground_state": {"method": "r²SCAN+rVV10", "program": "dft", "energy_above_hull_meV_per_atom": 8, "magnetic_order": "ferromagnetic", "kind_of_order_is_decided_in_this_method": false}, "notes_on_the_results": {"notes": ["The remaining notes are on the crystal's structure and ground state.", "The magnetic order is undecided, since the lowest states are too close to rank with confidence.", "A further run with spin–orbit coupling ended with markedly other moments than the ground state's, which may or may not be the coupling's doing."]}, "run_times": {"this_property": ["r²SCAN+rVV10 single point with band energies, 6 runs (17 atoms, 100 k-points, spin-polarised): from 22 s (bands at 14 k-points) to 5.8 min (bands at 320 k-points) on 16 vCPUs, summing to 12 min.", "BoltzTraP2, band interpolation and Boltzmann transport (17 atoms, 14 bands, 491 irreducible k-points): 9 s on 4 vCPUs (AMD EPYC).", "Together these used 3.2 vCPU-hours."]}}